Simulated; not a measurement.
{"formula": "Na", "space_group": "Im-3m", "property": "relaxed structure and ground state", "method": {"name": "B3LYP", "program": "dft", "in_general": "The crystal is relaxed with density functional theory in a plane-wave PAW code, using B3LYP, a hybrid functional that was fitted to molecules, with a fifth of exact exchange, with spin. DFT starts from a learned potential's guess (PET-MAD or PET-OMat) where that lies near the starting structure, and from the starting structure too where the guess goes far. A few collinear magnetic orders are tried wherever a moment survives, and the relaxation keeps the starting symmetry unless such an order lowers it. All this is at 0 K, for perfectly ordered crystals, without zero-point energy, spin–orbit coupling, a Hubbard U or long-range dispersion forces. Here r²SCAN relaxes each crystal first and searches its magnetic orders. B3LYP then relaxes it again on a coarser k-mesh, and its energy is corrected to the usual mesh by the change that r²SCAN shows between the two. In HSE06, where we tested it, that leaves an error of about 2 meV per atom in an insulator, and up to 20 in a metal. Where both functionals give a crystal no moments and a gap of over 0.15 eV, and r²SCAN shows that the coarser mesh displaces its structure, that is corrected in the same way."}, "notes": ["B3LYP began from r²SCAN's result, and ran on a coarser k-mesh. Its energy is corrected to the usual mesh by the change that r²SCAN shows between the two, which in a metal leaves it uncertain by 5 to 20 meV per atom."], "structure": {"cell": {"a": 4.199}, "sites": [["Na", "2a", 0, 0, 0]], "relaxed_in": "B3LYP", "starting_structure": "a measured one from the Crystallography Open Database", "before_relaxation": {"space_group": "Im-3m", "cell": {"a": 4.235}, "sites": [["Na", "2a", 0, 0, 0]]}}, "values": {"volume_Å3_per_atom": 37.02, "density_g_per_cm3": 1.03, "formation_energy_eV_per_atom": 0.0, "band_gap_eV": 0.0, "magnetic_order": "none"}, "measured": ["Measured at 78 K: a = 4.235 Å (Barrett, Acta Crystallographica, 1956; COD 9011002). The relaxed volume is 2.5% smaller."], "notes_on_the_results": {"notes": ["Relaxed Na: space group Im-3m, 1 atom in the primitive cell, 37.02 Å³ per atom, 1.03 g/cm³", "Neighbours: Na has 14 Na (8 at 3.64 and 6 at 4.20 Å).", "Formation energy: 0.000 eV per atom, from bcc Na (space group Im-3m).", "Magnetism: no moments.", "r²SCAN had relaxed the crystal to 37.67 Å³ per atom.", "Band gap (B3LYP): none, so it is a metal."]}, "run_times": {"this_calculation": ["r²SCAN single point, 3 runs (1 atom): from 2 s (11×11×11 k-mesh) to 4 s (18×18×18 k-mesh) on 4 vCPUs (AMD EPYC), summing to 10 s.", "r²SCAN relaxation, 3 runs (1 atom): from 5 s to 7 s (both of those: 14×14×14 k-mesh, spin-polarised, 4 steps) on 4 vCPUs (AMD EPYC), summing to 17 s.", "B3LYP relaxation (1 atom, 11×11×11 k-mesh, 4 steps): 34 s on 16 vCPUs (Intel Xeon).", "Together these used 11 vCPU-minutes."]}}